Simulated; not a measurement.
{"formula": "TlInP2Se6", "space_group": "P-1", "property": "an insulator's quasiparticle gap, as photoemission measures it", "method": {"name": "a repeat of G₀W₀, starting from the crystal as relaxed in r²SCAN+rVV10", "program": "VASP 6.6.1", "settings": {"start": "r²SCAN"}, "as_run": ["G₀W₀ was repeated only on a coarser k-mesh and with the smaller bases, with no estimate of the repeat's own error. The corrections for finer meshes and for the largest basis are our DFT code's in both results, and are unchecked."], "by_quantity": ["band gap, least direct gap: G₀W₀ from r²SCAN"], "the_first_calculation_in_general": "One step of many-body perturbation theory corrects a starting functional's band edges for screened exchange and correlation. Excitons, phonons and spin–orbit coupling, which usually lower absorption edges, are left out. Started from r²SCAN it averaged 0.1 eV above 24 simple solids' measured gaps, and started from HSE06 0.3, scattering by 0.2. From r²SCAN, shallow filled d levels left gaps too narrow, by 1.4 eV in CuCl and 0.5 in ZnO, probably partly because our basis is incomplete. Our DFT code calculates the quasiparticle levels. Our own scripts extrapolate them in plane waves and k-points, interpolate the corrections onto the crystal's denser bands, and for heavy atoms may estimate spin–orbit coupling from its effect in r²SCAN."}, "caution": "Some of these results are doubtful; see the notes after them.", "values": {"band_gap_by_G₀W₀_from_r²SCAN_in_eV": 2.5, "least_direct_gap_by_G₀W₀_from_r²SCAN_in_eV": 2.61, "excess_of_the_least_direct_gap_over_the_band_gap_by_G₀W₀_from_r²SCAN_in_eV": 0.11}, "structure": {"cell": {"a": 6.47, "b": 7.585, "c": 12.169, "alpha": 100.61, "beta": 93.65, "gamma": 113.3}, "sites": [["Tl", "2i", 0.185, 0.3244, 0.0385], ["In", "2i", 0.293, 0.0689, 0.5919], ["P", "2i", 0.0689, 0.6562, 0.2958], ["P", "2i", 0.1996, 0.9485, 0.2458], ["Se", "2i", 0.0545, 0.2848, 0.5383], ["Se", "2i", 0.0944, 0.9788, 0.7758], ["Se", "2i", 0.2003, 0.5556, 0.8321], ["Se", "2i", 0.3292, 0.9146, 0.0897], ["Se", "2i", 0.3585, 0.5775, 0.3152], ["Se", "2i", 0.4685, 0.1587, 0.3898]], "relaxed_in": "r²SCAN+rVV10", "starting_structure": "a measured one from the Crystallography Open Database"}, "notes_on_the_results": {"notes": ["VASP repeated G₀W₀ from r²SCAN on the ground state's structure, with its own PAW files, on 2 k-points. A band edge lies off that mesh, so the two codes are taken to differ there as they do on it. VASP also repeated the runs that extrapolate the basis, up to a cutoff of 165 eV in the screening, on a coarse mesh. The corrections for finer meshes and higher cutoffs are our DFT code's.", "Band gap by G₀W₀: 2.50 eV with VASP's runs in place of those of our DFT code, against 2.48 from our DFT code alone. The least direct gap is 2.61 eV, against 2.60.", "G₀W₀ was repeated only on a coarser k-mesh and with the smaller bases, with no estimate of the repeat's own error. The corrections for finer meshes and for the largest basis are our DFT code's in both results, and are unchecked."]}, "run_times": {"this_calculation": ["VASP, G₀W₀@r²SCAN quasiparticle energies with their ground state (20 atoms, 2 k-points, 1,408 bands, 100 eV screening cutoff): 47 min on 16 vCPUs (AMD EPYC).", "VASP, G₀W₀@r²SCAN quasiparticle energies with their ground state, 2 runs (20 atoms, 2 k-points): 20 min (1,500 bands, 105 eV screening cutoff) and 48 min (2,760 bands, 165 eV screening cutoff) on 60 vCPUs (AMD EPYC).", "Together these used 80 vCPU-hours."]}}